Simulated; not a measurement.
{"formula": "Ti5VZn2", "space_group": "I4/mmm", "property": "relaxed structure and formation energy", "method": {"name": "r²SCAN", "program": "dft", "known_error": "On magnetic metals in our tests, it missed measured formation enthalpies by 0.08 eV per atom and volumes by 2% on average. Its competing phases and elements may have used any of our builds. Put on one zero, their energies agreed within 0.13 meV per atom in nine of ten, but about one magnetic run in fifty ended in another state."}, "notes": ["A learned potential took the relaxation's first steps, and DFT finished it. No distortion of lower symmetry was looked for, except any that an order of spins or orbitals brings, so the crystal may be unstable against one.", "The hull is built from a list of measured and predicted phases of these elements, in the same method. Most of those were relaxed by a learned potential and then loosely by DFT, which in a few left the potential's cell as it was.", "In our tests the cohesive energies of 22 transition metals missed by 0.4 eV per atom on average, and a compound carries its elements' errors in proportion.", "The states at the Fermi level are averaged over about 0.1 eV.", "A label such as Ti1 counts that element's sites, in the structure's order.", "The formation energy is relative to ω-Ti (lower in r²SCAN than its usual form), bcc V and hcp Zn.", "Our list of phases has no other structure of this formula, so none was compared.", "r²SCAN can give a metal moments that are too large, or that the real one lacks, and can choose the wrong order."], "values": {"formation_energy_eV_per_atom": -0.093, "energy_above_hull_meV_per_atom": 45, "cohesive_energy_eV_per_atom": 3.97, "band_gap_eV": 0.0, "states_at_fermi_level_per_eV_per_atom": 0.75, "unenhanced_sommerfeld_coefficient_mJ_per_K2_per_mol_of_atoms": 1.76, "density_g_per_cm3": 5.43, "volume_Å3_per_atom": 16.1, "magnetic_order": "ferrimagnetic", "kind_of_order_is_decided_in_this_method": true, "net_moment_μB_per_formula_unit": 2.06, "dimensions_of_bonding": 3, "is_polar": false, "nearest_neighbours_Å": {"Ti–Ti": 2.74, "Ti–V": 2.74, "Zn–Zn": 2.74}, "neighbours": {"Ti1": "4 V at 2.74 Å and 8 Ti at 2.97 Å [cuboctahedron]", "Ti2": "6 Ti (4 at 2.74 and 2 at 2.97 Å), 4 Zn (2 at 2.81 and 2 at 2.82 Å) and 2 V at 2.97 Å [cuboctahedron]", "V": "12 Ti (4 at 2.74 and 8 at 2.97 Å) [cuboctahedron]", "Zn": "4 Zn at 2.74 Å and 8 Ti (4 at 2.81 and 4 at 2.82 Å) [cuboctahedron]"}, "shortest_distances_of_other_pairs_Å": {"V–V": 3.88}, "lowest_mixture_of_other_formulas": [{"formula": "Ti2Zn", "space_group": "I4/mmm", "share_of_atoms": 0.75, "formation_energy_eV_per_atom": -0.18, "structure_is_from": "the Materials Project"}, {"formula": "TiV2", "space_group": "I4/mmm", "share_of_atoms": 0.188, "formation_energy_eV_per_atom": -0.016, "structure_is_from": "Alexandria"}, {"formula": "Ti", "share_of_atoms": 0.062}], "energy_above_that_mixture_meV_per_atom": 45}, "structure": {"cell": {"a": 3.875, "c": 17.158}, "sites": [["Ti", "2a", 0, 0, 0], ["Ti", "8g", 0, 0.5, 0.1312], ["V", "2b", 0, 0, 0.5], ["Zn", "4e", 0, 0, 0.2498]], "relaxed_in": "r²SCAN", "before_relaxation": {"source": "a calculated one from the Alexandria database", "space_group": "I4/mmm", "cell": {"a": 3.977, "c": 16.192}, "sites": [["Ti", "2a", 0, 0, 0], ["Ti", "8g", 0, 0.5, 0.125], ["V", "2b", 0, 0, 0.5], ["Zn", "4e", 0, 0, 0.25]]}}, "run_times": {"relaxation_and_ground_state": ["The learned potential PET-OMat, first guess at the structure, which DFT may not use (8 atoms): 9 s on 4 vCPUs (AMD EPYC).", "r²SCAN single point (8 atoms, 64 k-points, spin-polarised): 20 s on 4 vCPUs (AMD EPYC).", "r²SCAN single point (16 atoms, 196 k-points, spin-polarised, light settings): 58 s on 16 vCPUs (AMD EPYC).", "r²SCAN relaxation, 5 runs (spin-polarised): from 12 s (8 atoms, 400 k-points, 2 steps) to 27 s (16 atoms, 200 k-points, 7 steps) on 16 vCPUs (AMD EPYC), summing to 1.7 min.", "r²SCAN relaxation, 2 runs (8 atoms, 400 k-points): 12 s (2 steps) and 26 s (11 steps) on 4 vCPUs (AMD EPYC).", "r²SCAN single point, 14 runs: from 6 s (8 atoms, 243 k-points, light settings) to 30 s (8 atoms, 784 k-points, spin-polarised) on 4 vCPUs (AMD EPYC), summing to 4.0 min.", "r²SCAN single point, 5 runs (16 atoms, spin-polarised): from 11 s to 25 s (both of those: 128 k-points, light settings) on 16 vCPUs, summing to 90 s.", "r²SCAN single point with band energies (8 atoms, 784 k-points, bands at 157 k-points, spin-polarised): 17 s on 16 vCPUs (AMD EPYC).", "Together these used 92 vCPU-minutes."]}}